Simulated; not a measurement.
{"material": "amorphous SiO₂/largely crystalline HfO₂ with an oxide layer of 50% Ca and 50% Na", "family": "dipole layers between amorphous silica and largely crystalline hafnia", "design": {"dopant": "Na", "codopant": "Ca", "share": 50}, "added_cations_1e14_per_cm2": {"Ca": 3.63, "Na": 3.63}, "method": "Learned potentials made this structure. NEP89 quenched the two films, and PET-MAD relaxed them, and then, with every mass set to 25 u, melted the middle of the stack at 5000 K, held it at 3200 K for 4.5 ps, cooled it to 1400 K in 9 ps and then to 100 K, and relaxed it. r²SCAN at 500 eV (PAW, Γ point, dipole correction) then relaxed it for up to 12 steps, towards 0.12 eV/Å. Atoms tagged 0 stayed where the potentials put them, and those tagged 2 moved as one body. The undoped stacks' and crystalline oxides' values were calculated beforehand in the DFT code, with the same PAW files. A threshold shift is the vacuum step of a blank, which is the same stack with a layer of HfO₂, less this stack's.", "check_against_measurements": "This method missed its check: for six elements, differences between mean shifts were 0.32 V off, where 0.25 was allowed and predicting no change gives 0.44. That supports a large change's direction, and not its size. The other quantities are unchecked. No measured shift was compared for Ca. No measured shift was compared for Na.", "limits": "There is no silicon channel, gate metal or fixed charge, and the layer was put at the interface by hand. The potentials have no explicit long-range electrostatics. PET-MAD's energies favour large dipoles more than r²SCAN's do, so it probably exaggerates differences between layers. The slab's free faces can set its gap. The melt's height is fixed by an assumed volume for each oxide, which the added thickness mostly repeats.", "note": "This is one small glass. Its step scatters from glass to glass by 0.6 to 1.2 V, depending on the layer, so only the mean of many is a prediction. A state's shares are as the DFT code divides it among the atoms, and another division would give other shares.", "zero_of_the_shifts": "The blank only adds HfO₂ to HfO₂, which should shift nothing, yet its vacuum step lies 0.26 ± 0.05 V from that of the stack with no layer, for an unknown cause. So the zero of these shifts is unsure by about that much, and those from the blank were mostly more negative than the measured ones.", "threshold_shift_of_all_cells_V": {"mean": -1.185, "standard_error": 0.087, "cells": 128, "mean_from_the_stack_with_no_layer": -0.92}, "r2SCAN": {"vacuum_step_hafnia_less_silica_eV": -2.022, "slab_gap_eV": 2.679, "highest_filled_state_shares": {"Si": 0.05, "O": 0.94, "Hf": 0.0, "Ca": 0.0, "Na": 0.02}, "lowest_empty_state_shares": {"Si": 0.0, "O": 0.42, "Hf": 0.58, "Ca": 0.0, "Na": 0.0}, "threshold_shift_V": 0.105, "largest_force_left_eV_per_angstrom": 0.083, "dopants": {"Ca": {"effective_coordination_number": 4.63, "oxygen_bond_angstrom": 2.326, "share_of_its_oxygens_on_Si": 0.47, "share_of_its_oxygens_on_Hf": 0.65}, "Na": {"effective_coordination_number": 4.15, "oxygen_bond_angstrom": 2.412, "share_of_its_oxygens_on_Si": 0.94, "share_of_its_oxygens_on_Hf": 0.18}}, "Si_O_Si_bridges": 43, "oxygens_on_one_Si": 10, "O_O_bonds": 0}, "structure_from_the_learned_potentials": {"cell_angstrom": [10.5, 10.5, 28.0], "elements": "Si Si O O Si O Si O O O O O Si O O O Si O O O O Si O O Si O O O O O Si O O O O O O Si O O Si O O O Si O O O O O O Si O Si O O O Si O Si Si O Si Si Si Si Si O Si O Si O O O O Hf O Hf O O Hf O O Hf Hf Hf O Hf Hf O Hf O O O O O O O O Hf Hf O O O Hf Hf O Hf O O O O O Hf O O Hf Hf O O O Hf O O O O O Hf O O O Hf Hf O O O O Hf Hf Hf O O O O O Ca O Ca Ca O O Na O Na Ca Na Na O", "tags": "11101100101010010100111100111001100011101110011100100000011110100000011022212222111112112111122221212221221222112112221111211121112221221121212111111111111111", "positions_angstrom": [[0.489, 8.296, 10.602], [9.82, 4.352, 11.328], [9.7, 7.668, 9.785], [8.092, 8.083, 7.614], [0.119, 2.56, 8.947], [0.235, 9.014, 11.999], [3.524, 4.917, 7.639], [3.116, 3.634, 6.695], [3.811, 8.528, 10.295], [4.098, 6.416, 5.148], [4.103, 3.209, 11.183], [0.769, 2.7, 5.718], [3.112, 7.352, 11.267], [2.774, 8.664, 6.118], [2.64, 6.227, 7.28], [7.709, 1.851, 9.499], [5.498, 5.743, 5.78], [0.187, 3.728, 10.083], [1.29, 6.825, 5.192], [4.812, 10.078, 5.712], [5.577, 1.165, 11.762], [4.31, 4.623, 10.429], [10.155, 5.717, 12.017], [3.247, 0.643, 10.536], [6.309, 0.128, 5.906], [5.06, 5.32, 7.286], [7.135, 5.48, 13.269], [3.971, 5.965, 11.284], [3.316, 4.605, 9.171], [6.863, 2.955, 7.349], [2.055, 2.389, 6.675], [5.145, 1.853, 9.138], [3.027, 7.982, 12.788], [10.346, 6.828, 7.533], [1.585, 2.335, 8.233], [8.13, 5.674, 8.627], [1.392, 9.377, 9.63], [8.641, 0.736, 10.259], [8.672, 1.062, 11.883], [6.619, 6.899, 5.724], [9.176, 1.918, 13.15], [10.115, 1.184, 9.645], [6.991, 6.75, 10.897], [3.594, 10.123, 8.147], [2.75, 7.057, 5.887], [8.23, 4.301, 10.845], [5.855, 4.677, 9.917], [7.991, 9.83, 10.127], [6.418, 1.572, 5.147], [9.166, 7.465, 5.292], [10.302, 1.132, 13.996], [3.431, 10.082, 6.54], [10.021, 4.987, 5.781], [7.791, 7.989, 6.006], [2.642, 0.963, 6.177], [6.151, 4.342, 5.172], [6.517, 0.387, 7.491], [4.175, 8.082, 13.947], [1.637, 7.107, 10.717], [2.947, 9.806, 9.625], [4.572, 1.67, 10.682], [9.66, 3.036, 7.702], [7.315, 5.361, 10.06], [9.029, 7.041, 8.453], [10.364, 6.546, 5.922], [6.956, 3.012, 5.716], [6.589, 1.735, 8.376], [8.534, 3.008, 5.32], [9.867, 3.431, 6.127], [9.826, 3.298, 12.61], [6.95, 6.9, 12.574], [7.341, 9.453, 5.453], [6.087, 7.336, 22.847], [8.479, 9.085, 20.84], [3.279, 0.336, 22.795], [6.416, 5.676, 18.733], [5.758, 2.086, 21.036], [9.896, 0.332, 21.325], [6.086, 0.336, 22.848], [3.229, 9.087, 20.838], [9.315, 7.104, 17.393], [5.839, 3.729, 19.144], [10.346, 3.801, 19.282], [1.677, 2.064, 18.858], [9.486, 3.77, 17.348], [7.23, 9.085, 22.425], [2.822, 9.246, 17.35], [6.83, 1.843, 19.122], [4.645, 7.336, 21.321], [5.429, 9.012, 17.103], [1.201, 8.928, 18.592], [0.439, 2.202, 17.283], [2.398, 7.035, 18.426], [5.758, 5.585, 21.035], [3.229, 2.087, 20.838], [0.837, 0.333, 22.851], [3.229, 5.589, 20.838], [5.515, 7.568, 13.156], [8.527, 3.837, 22.799], [4.024, 7.475, 17.311], [1.982, 5.583, 22.426], [6.086, 3.837, 22.849], [0.507, 9.084, 21.038], [7.916, 8.077, 13.085], [7.232, 5.585, 22.426], [1.982, 2.084, 22.425], [10.44, 7.294, 19.291], [7.231, 2.085, 22.426], [0.837, 3.834, 22.853], [3.277, 3.836, 22.794], [5.311, 0.473, 19.289], [3.105, 1.502, 17.678], [8.478, 2.087, 20.841], [3.769, 0.158, 16.193], [7.705, 0.154, 18.527], [3.278, 7.336, 22.797], [9.894, 7.334, 21.326], [4.646, 3.837, 21.321], [0.781, 0.277, 19.284], [7.828, 2.488, 17.403], [4.45, 9.58, 14.489], [1.28, 5.481, 18.995], [0.506, 5.584, 21.039], [5.114, 7.391, 19.232], [10.444, 8.771, 17.16], [7.56, 7.59, 18.332], [0.506, 2.084, 21.041], [1.052, 2.295, 15.359], [2.496, 3.973, 18.67], [0.184, 5.528, 17.319], [0.838, 7.334, 22.85], [1.983, 9.082, 22.425], [9.894, 3.833, 21.326], [2.451, 3.545, 15.382], [8.528, 7.336, 22.8], [8.528, 0.334, 22.798], [7.857, 10.088, 15.29], [6.422, 9.19, 18.84], [4.646, 0.337, 21.323], [7.3, 1.342, 15.741], [5.757, 9.087, 21.035], [8.087, 5.209, 17.734], [8.478, 5.588, 20.841], [3.934, 7.218, 15.303], [7.822, 2.231, 14.043], [4.012, 3.574, 16.917], [8.882, 7.167, 15.504], [9.658, 9.125, 13.987], [9.258, 5.388, 14.043], [5.373, 1.499, 16.079], [9.864, 3.627, 15.436], [2.019, 10.442, 12.77], [5.116, 5.697, 17.273], [6.347, 8.788, 9.256], [6.832, 8.154, 15.249], [6.877, 9.991, 12.224], [6.425, 3.278, 12.515], [2.252, 0.663, 15.092]]}, "structure_after_r2SCAN": {"cell_angstrom": [10.5, 10.5, 28.0], "elements": "Si Si O O Si O Si O O O O O Si O O O Si O O O O Si O O Si O O O O O Si O O O O O O Si O O Si O O O Si O O O O O O Si O Si O O O Si O Si Si O Si Si Si Si Si O Si O Si O O O O Hf O Hf O O Hf O O Hf Hf Hf O Hf Hf O Hf O O O O O O O O Hf Hf O O O Hf Hf O Hf O O O O O Hf O O Hf Hf O O O Hf O O O O O Hf O O O Hf Hf O O O O Hf Hf Hf O O O O O Ca O Ca Ca O O Na O Na Ca Na Na O", "tags": "11101100101010010100111100111001100011101110011100100000011110100000011022212222111112112111122221212221221222112112221111211121112221221121212111111111111111", "positions_angstrom": [[0.586, 8.195, 10.55], [9.926, 4.294, 11.264], [9.753, 7.605, 9.791], [8.092, 8.083, 7.614], [0.132, 2.541, 8.913], [0.39, 8.916, 11.949], [3.524, 4.917, 7.639], [3.116, 3.634, 6.695], [3.88, 8.467, 10.253], [4.098, 6.416, 5.148], [4.129, 3.126, 11.186], [0.769, 2.7, 5.718], [3.224, 7.27, 11.23], [2.774, 8.664, 6.118], [2.64, 6.227, 7.28], [7.717, 1.8, 9.496], [5.498, 5.743, 5.78], [0.284, 3.718, 10.015], [1.29, 6.825, 5.192], [4.812, 10.078, 5.712], [5.654, 1.072, 11.725], [4.375, 4.525, 10.415], [10.26, 5.64, 11.987], [3.288, 0.556, 10.559], [6.309, 0.128, 5.906], [5.06, 5.32, 7.286], [7.449, 5.306, 13.264], [4.076, 5.889, 11.245], [3.369, 4.558, 9.168], [6.863, 2.955, 7.349], [2.055, 2.389, 6.675], [5.148, 1.824, 9.141], [3.227, 7.878, 12.768], [10.346, 6.828, 7.533], [1.585, 2.335, 8.233], [8.13, 5.674, 8.627], [1.449, 9.286, 9.578], [8.686, 0.663, 10.178], [8.796, 0.941, 11.803], [6.619, 6.899, 5.724], [9.453, 1.764, 13.016], [10.14, 1.144, 9.566], [7.105, 6.613, 10.904], [3.594, 10.123, 8.147], [2.75, 7.057, 5.887], [8.341, 4.203, 10.785], [5.932, 4.542, 9.924], [8.042, 9.756, 10.025], [6.418, 1.572, 5.147], [9.166, 7.465, 5.292], [10.639, 0.963, 13.769], [3.431, 10.082, 6.54], [10.021, 4.987, 5.781], [7.791, 7.989, 6.006], [2.642, 0.963, 6.177], [6.151, 4.342, 5.172], [6.517, 0.387, 7.491], [4.413, 7.826, 13.904], [1.742, 7.016, 10.692], [2.992, 9.744, 9.611], [4.608, 1.597, 10.688], [9.66, 3.036, 7.702], [7.383, 5.254, 10.036], [9.029, 7.041, 8.453], [10.364, 6.546, 5.922], [6.956, 3.012, 5.716], [6.589, 1.735, 8.376], [8.534, 3.008, 5.32], [9.867, 3.431, 6.127], [10.021, 3.178, 12.485], [7.165, 6.707, 12.558], [7.341, 9.453, 5.453], [6.681, 6.979, 22.723], [9.073, 8.728, 20.716], [3.874, -0.022, 22.67], [6.867, 5.337, 18.557], [6.352, 1.729, 20.912], [10.49, -0.025, 21.201], [6.68, -0.021, 22.723], [3.824, 8.729, 20.713], [9.768, 6.783, 17.248], [6.316, 3.398, 19.031], [10.856, 3.44, 19.146], [2.089, 1.76, 18.713], [9.949, 3.437, 17.217], [7.825, 8.728, 22.3], [3.282, 8.956, 17.31], [7.35, 1.484, 19.009], [5.239, 6.978, 21.196], [5.869, 8.683, 17.009], [1.644, 8.602, 18.484], [0.882, 1.868, 17.126], [2.862, 6.726, 18.364], [6.352, 5.228, 20.911], [3.823, 1.73, 20.714], [1.432, -0.025, 22.726], [3.823, 5.232, 20.714], [5.684, 7.198, 13.134], [9.122, 3.479, 22.675], [4.448, 7.172, 17.22], [2.577, 5.226, 22.301], [6.681, 3.48, 22.725], [1.102, 8.727, 20.913], [8.051, 7.961, 13.037], [7.826, 5.228, 22.301], [2.576, 1.726, 22.301], [10.903, 6.943, 19.16], [7.826, 1.727, 22.301], [1.431, 3.476, 22.729], [3.872, 3.478, 22.669], [5.813, 0.133, 19.153], [3.533, 1.195, 17.568], [9.073, 1.729, 20.717], [4.14, -0.133, 16.091], [8.23, -0.209, 18.508], [3.873, 6.979, 22.672], [10.489, 6.976, 21.201], [5.24, 3.479, 21.197], [1.19, -0.046, 19.163], [8.294, 2.141, 17.299], [4.872, 9.282, 14.444], [1.742, 5.153, 18.835], [1.101, 5.226, 20.914], [5.613, 7.04, 19.114], [10.925, 8.43, 17.032], [8.035, 7.25, 18.213], [1.1, 1.727, 20.916], [1.45, 1.982, 15.183], [2.955, 3.652, 18.515], [0.638, 5.2, 17.168], [1.433, 6.976, 22.726], [2.578, 8.725, 22.3], [10.489, 3.476, 21.202], [2.886, 3.174, 15.215], [9.122, 6.979, 22.676], [9.122, -0.023, 22.674], [8.216, 9.878, 15.219], [6.901, 8.845, 18.723], [5.24, -0.02, 21.198], [7.662, 1.13, 15.614], [6.351, 8.729, 20.91], [8.542, 4.876, 17.565], [9.073, 5.23, 20.716], [4.093, 6.976, 15.255], [8.141, 2.085, 13.968], [4.45, 3.248, 16.746], [9.251, 6.941, 15.391], [9.91, 8.868, 13.911], [9.546, 5.115, 14.015], [5.746, 1.228, 15.981], [10.276, 3.32, 15.313], [2.172, 10.271, 12.687], [5.576, 5.402, 17.099], [6.324, 8.798, 9.177], [7.16, 7.927, 15.169], [6.991, 9.869, 12.153], [6.701, 3.093, 12.377], [2.576, 0.29, 15.011]]}, "run_times": ["melt and quench of 2 cells with the learned potential PET-MAD, 64 runs (158 atoms): 2,185 to 5,118 s each on 4 vCPUs (AMD EPYC, Intel Xeon).", "r²SCAN relaxation, 128 runs (158 atoms): 114 to 1,376 s each on 16 vCPUs (AMD EPYC, Intel Xeon).", "HSE06 single point, 4 runs (158 atoms): 381 to 628 s each on 16 vCPUs (AMD EPYC)."]}